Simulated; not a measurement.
{"formula": "Na5TlS4", "space_group": "P2_1/m", "property": "spin–orbit splittings at the band edges", "method": {"name": "r²SCAN with spin–orbit coupling", "program": "dft", "known_error": "In our tests on 11 semiconductors with no atom heavier than tellurium, r²SCAN's split-off energies were typically 5% under the measured ones (in Carrier and Wei, arXiv:cond-mat/0403409), while its gaps are usually too narrow, and its spin splittings have had only one test against measurement (Sakano et al., arXiv:1205.3005)."}, "notes": ["The bands, and so the gap, were made self-consistent with spin–orbit coupling, with no atom moved.", "The crystal has an inversion, which with time reversal keeps every level twofold, so no band's spins are split.", "The remaining notes are on the crystal's structure and ground state.", "The gap in r²SCAN is typically 20 to 30% too narrow, by our tests."], "structure": {"cell": {"a": 6.789, "b": 8.854, "c": 7.83, "beta": 90.79}, "sites": [["Na", "2a", 0, 0, 0], ["Na", "2e", 0.0166, 0.25, 0.4751], ["Na", "2e", 0.3323, 0.25, 0.8368], ["Na", "4f", 0.3444, 0.5155, 0.3344], ["Tl", "2e", 0.6372, 0.25, 0.1726], ["S", "2e", 0.2593, 0.25, 0.1757], ["S", "2e", 0.7642, 0.25, 0.8684], ["S", "4f", 0.2319, 0.5149, 0.6702]], "relaxed_in": "r²SCAN", "starting_structure": "a guess, made by putting other elements into another crystal's structure, and relaxing or resizing it with learned potentials"}, "values": {"r²SCAN_gap_without_the_coupling_eV": 1.81, "r²SCAN_gap_with_the_coupling_eV": 1.82, "valence_top_at": "Γ", "conduction_bottom_at": "Γ", "valence_spin_splitting_meV": 0, "valence_spin_splitting_coefficient_α_eV_Å": 0, "conduction_spin_splitting_meV": 0, "conduction_spin_splitting_coefficient_α_eV_Å": 0}, "ground_state": {"method": "r²SCAN", "program": "dft", "energy_above_hull_meV_per_atom": 0, "magnetic_order": "none"}, "notes_on_the_results": {"notes": ["Without the coupling, neither edge is a threefold level that lies clear of the other bands, so no split-off energy is given."]}, "run_times": {"this_property": ["r²SCAN+SOC single point with band energies (20 atoms, 24 k-points, with a search for the band edges over many further k-points): 28 s on 16 vCPUs (Intel Xeon)."]}}